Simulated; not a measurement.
{"formula": "Cu", "space_group": "Fm-3m", "property": "surface energy and work function", "of": {"face": "(1 0 0)", "termination": "Cu, with Cu at 1.79 Å beneath it as cut"}, "method": {"name": "r²SCAN on a slab", "program": "dft", "known_error": "In our r²SCAN tests, work functions were 0.2 eV too low on average and up to 0.7 (37 faces of 16 crystals), and five elements' mean surface energies within 21% of measurement; compounds' are untested."}, "notes": ["The surface stress is rough: in our test on one face of a metal, it went from 0.8 to 1.9 N/m with the mesh and the thickness.", "The cut breaks 62.5 Cu–Cu (2.53 Å) bonds per nm², for the two new faces together.", "The slab is bare and stoichiometric. A learned potential (PET-OMat) chose its cut and starting positions, from which r²SCAN relaxed it. A reconstruction may have been missed, and no other thickness was tried."], "caution": "The crystal's structure or ground state is in some doubt; see the notes after the results.", "structure": {"cell": {"a": 3.577}, "sites": [["Cu", "4a", 0, 0, 0]], "relaxed_in": "r²SCAN", "starting_structure": "a measured one from the Crystallography Open Database", "slab": {"atoms": 9, "thickness_A": 16.1, "surface_cell": {"a": 2.53, "b": 2.53, "gamma": 90.0}}}, "values": {"surface_energy_J_per_m2": 1.76, "work_function_eV": 4.56, "tensile_surface_stress_averaged_over_directions_N_per_m": 1.9, "outer_atoms_move_out_from_slab_middle_A": {"Cu": -0.03}}, "measured": ["The measured work function is 4.65 eV (quoted by Aryal et al., arXiv:2507.18933, 2025).", "The measured work function is 4.73 eV, on the (100) face, on a single crystal (quoted by Tran et al., arXiv:1902.07811, 2019).", "The measured work function is 4.48 eV, on the (110) face, by Fowler's photoelectric method, on a single crystal (Gartland et al., Physical Review Letters, 1972).", "The measured work function is 4.94 eV, on the (111) face, by Fowler's photoelectric method, on a single crystal (Gartland et al., Physical Review Letters, 1972).", "The measured work function is 4.53 eV, on the (112) face, by Fowler's photoelectric method, on a single crystal (Gartland et al., Physical Review Letters, 1972).", "A measured value depends on the face, and on how clean and flat the surface was.", "Measured: surface energy 1.7 J/m² (single crystal, (100) face, 300 K).", "Measured: work function 4.65 eV (fcc, (100) face, UPS).", "Measured: work function 4.6 eV ((100) face, experimental)."], "ground_state": {"method": "r²SCAN", "program": "dft", "energy_above_hull_meV_per_atom": 0, "magnetic_order": "none"}, "notes_on_the_results": {"notes": ["The remaining notes are on the crystal's structure and ground state.", "Learned potentials relaxed some other structures of this formula and put them higher, and DFT didn't calculate them, so one may still be lower."]}, "run_times": {"this_property": ["The learned potential PET-OMat, screening and relaxations of candidate slabs, 3 runs (at most 112 atoms): from 17 s (1 face) to 31 s (7 faces) on 16 vCPUs, summing to 73 s.", "r²SCAN relaxation in a fixed cell, 2 runs (225 k-points, cell with vacuum, 4 steps): 27 s (8 atoms) and 44 s (9 atoms) on 4 vCPUs (AMD EPYC).", "r²SCAN relaxation in a fixed cell, 2 runs (cell with vacuum): 50 s (12 atoms, 165 k-points, 3 steps) and 1.9 min (24 atoms, 90 k-points, 4 steps) on 16 vCPUs.", "r²SCAN single point, 5 runs: from 11 s (8 atoms, 484 k-points, cell with vacuum) to 26 s (9 atoms, 484 k-points, cell with vacuum) on 4 vCPUs (AMD EPYC), summing to 86 s.", "r²SCAN single point, 3 runs: from 22 s (12 atoms, 352 k-points, cell with vacuum) to 39 s (2 atoms, 9,152 k-points) on 16 vCPUs, summing to 98 s.", "Together these used 99 vCPU-minutes.", "These runs were for 4 cuts of its faces together."]}}